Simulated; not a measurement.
{"formula": "K2NaBrF2", "space_group": "P4/mmm", "property": "electric field gradients and quadrupole couplings", "method": {"name": "r²SCAN", "program": "dft", "known_error": "In our tests on 74 crystals, 83 quadrupole couplings of various elements lay typically 10% from the measured ones, and within 25% four times in five, though small ones can be far off."}, "notes": ["The gradients are for atoms at rest. Vzz is the tensor's principal value of largest size. A coupling is the size of eQVzz/h, for the isotope's tabulated quadrupole moment Q (Stone, IAEA, INDC(NDS)-0833, 2021).", "The remaining notes are on the crystal's structure and ground state.", "The gap of a halide in r²SCAN is typically 25 to 35% too narrow, by our tests."], "values": {"sites": {"K": {"Vzz_1e21_V_per_m2": 1.29, "asymmetry": 0.0, "isotope": "39K", "quadrupole_coupling_size_MHz": 1.87, "highest_NQR_line_MHz": 0.937}, "Na": {"Vzz_1e21_V_per_m2": 3.25, "asymmetry": 0.0, "isotope": "23Na", "quadrupole_coupling_size_MHz": 8.17, "highest_NQR_line_MHz": 4.08}, "Br": {"Vzz_1e21_V_per_m2": 1.2, "asymmetry": 0.0, "Vzz_axis": "along c (towards a neighbouring Na)", "isotope": "79Br", "quadrupole_coupling_size_MHz": 8.93, "highest_NQR_line_MHz": 4.47}, "F": {"Vzz_1e21_V_per_m2": 0.72, "asymmetry": 0.54}}}, "structure": {"cell": {"a": 4.336, "c": 6.77}, "sites": [["K", "2g", 0, 0, 0.2381], ["Na", "1c", 0.5, 0.5, 0], ["Br", "1d", 0.5, 0.5, 0.5], ["F", "2f", 0, 0.5, 0]], "relaxed_in": "r²SCAN", "starting_structure": "a calculated one from the Alexandria database"}, "ground_state": {"method": "r²SCAN", "program": "dft", "energy_above_hull_meV_per_atom": 33, "magnetic_order": "none"}, "notes_on_the_results": {"notes": ["By Löwdin's projections, Br's p orbital along the axis of Vzz holds 1.91 electrons, and the two across it 1.92 each on average. These counts move charge from anions to cations, so they compare only between sites with like neighbours, and to about 0.03 electron. In our tests an imbalance of under 0.2 electron followed the gradient poorly."]}, "run_times": {"this_property": ["r²SCAN single point with electric field gradients (6 atoms, 294 k-points): 7 s on 4 vCPUs (Intel Xeon).", "r²SCAN single point (6 atoms, 294 k-points): 7 s on 4 vCPUs (Intel Xeon).", "Together these used 56 vCPU-seconds."]}}